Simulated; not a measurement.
{"formula": "Tl2MgNpS4", "space_group": "P2/m", "property": "effective masses", "method": {"name": "r²SCAN+rVV10 without spin–orbit coupling or phonons, as the bare bands' conductivity masses, averaged over each edge's carriers at 300 K", "program": "The DFT code and BoltzTraP2 26.3.1", "known_error": "We have no test on magnets or on bands as narrow as its electrons', whose masses depend strongly on the functional, and whose real carriers often hop as small polarons."}, "notes": ["A carrier's mass is the harmonic mean over directions.", "The distance to the next band is the least at one k-point, among the states within 0.1 eV of the edge.", "The moments are held in their order, which a real crystal may have lost at 300 K. Another order, even of nearly the same energy, can halve or double a heavy mass.", "Values are capped at 50 mₑ. A heavier mass is only rough, and the interpolation's noise can make it far too light.", "In reality an actinide's 5f bands are much changed by spin–orbit coupling and by correlation, which are left out, so the figures for any edge that is made of them are only a rough guide.", "The remaining notes are on the crystal's structure and ground state.", "A partly filled 5f shell has several states in r²SCAN, and a calculation can end in one that is up to 0.1 eV per atom above the lowest, with another gap and another ranking of the magnetic orders.", "The ground state's moments on neptunium are the spins alone, without the orbital moments that spin–orbit coupling brings. The real moments on neptunium, and their order, may be quite different, or they may vanish.", "r²SCAN puts the filled 5f levels of neptunium too high and the empty ones too low, so the real gap may be much wider than r²SCAN's.", "r²SCAN+rVV10 can choose the wrong magnetic order, or give one to a crystal that really has none."], "caution": "Some of these results are doubtful; see the notes after them.", "values": {"electron_mass_mₑ": 4.5, "electron_masses_by_direction_mₑ": {"along b": 2.5, "along a": 4.0, "normal to the ab plane": "over 50"}, "electron_density_of_states_mass_mₑ": 4.9, "effective_density_of_conduction_states_at_300_K_per_cm3": 2.7e+20, "distance_to_the_next_conduction_band_of_its_spin_eV": 0.0, "hole_mass_mₑ": 0.76, "hole_masses_by_direction_mₑ": {"at 13° from the normal to the ab plane": 0.35, "at 13° from a": 1.5, "along b": 2.3}, "hole_density_of_states_mass_mₑ": 1.0, "effective_density_of_valence_states_at_300_K_per_cm3": 2.7e+19, "distance_to_the_next_valence_band_of_its_spin_eV": 0.14}, "structure": {"cell": {"a": 6.636, "b": 3.964, "c": 7.799, "beta": 106.96}, "sites": [["Tl", "1a", 0, 0, 0], ["Tl", "1e", 0.5, 0.5, 0], ["Mg", "1f", 0, 0.5, 0.5], ["Np", "1g", 0.5, 0, 0.5], ["S", "2m", 0.2287, 0, 0.691], ["S", "2n", 0.2628, 0.5, 0.3011]], "relaxed_in": "r²SCAN+rVV10", "starting_structure": "a calculated one from the Alexandria database"}, "ground_state": {"method": "r²SCAN+rVV10", "program": "dft", "energy_above_hull_meV_per_atom": 31, "magnetic_order": "antiferromagnetic"}, "notes_on_the_results": {"notes": ["Electrons: 2.48 mₑ along b, 3.99 along a and 94 normal to the ab plane, with a harmonic mean of 4.51. Their density-of-states mass, with all bands and valleys, is 4.90 mₑ. At the edge's own wavevector, the next band of its spin lies 0.09 eV higher. Among the states within 0.1 eV of the edge, that vertical distance falls to zero.", "The gap of these bands, 0.96 eV, is well under HSE06's, 1.70, so their edges may be other states than the real ones, or have other shapes.", "The magnetic cell is twice as large as the crystal's primitive cell. That folds the bands, so the next band can be the same one, brought from another wavevector."]}, "run_times": {"this_property": ["r²SCAN+rVV10 single point with band energies, 6 runs (16 atoms, 100 k-points, spin-polarised): from 2.0 min (bands at 44 k-points) to 5.1 min (bands at 320 k-points) on 16 vCPUs, summing to 20 min.", "BoltzTraP2, band interpolation and Boltzmann transport (16 atoms, 12 bands, 705 irreducible k-points): 40 s on 4 vCPUs (AMD EPYC).", "Together these used 5.5 vCPU-hours."]}}